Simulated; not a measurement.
{"formula": "ScAuAl", "space_group": "P-62c", "property": "plasma frequency and Fermi velocity", "method": {"name": "r²SCAN", "program": "The DFT code and BoltzTraP2 26.3.1", "known_error": "In our tests on 28 metals, its plasma frequencies missed the measured ones by 13% in the median and were mostly too high, most of all in the magnets Fe and FeSn, at 1.7 and 2.6 times the measured."}, "notes": ["BoltzTraP2 interpolated the bands from 6318 irreducible k-points. The sums over the Fermi surface are at 300 K, without spin–orbit coupling. The plasma frequency is Drude's, unscreened. All electrons are taken to have one mean free path λ, which isn't calculated. Correlations that make electrons heavier are left out."], "structure": {"cell": {"a": 7.204, "c": 7.366}, "sites": [["Sc", "6h", 0.0132, 0.4111, 0.25], ["Au", "2b", 0, 0, 0.25], ["Au", "4f", "1/3", "2/3", 0.5185], ["Al", "6g", 0.7408, 0, 0]], "relaxed_in": "r²SCAN", "starting_structure": "a calculated one from the Materials Project"}, "values": {"plasma_frequency_eV": 2.95, "rms_fermi_velocity_1e5_m_per_s": 3.92, "resistivity_times_mean_free_path_1e-16_ohm_m2": 25.4, "lowest_plasma_frequency_eV": 2.01, "highest_plasma_frequency_eV": 4.24, "resistivity_times_mean_free_path_along_best_axis_1e-16_ohm_m2": 13.8, "resistivity_times_mean_free_path_along_worst_axis_1e-16_ohm_m2": 44.0}, "ground_state": {"method": "r²SCAN", "program": "dft", "energy_above_hull_meV_per_atom": 0, "magnetic_order": "none"}, "notes_on_the_results": {"notes": ["The plasma frequency is 2.01 eV in the ab plane and 4.24 along c, with a root mean square of 2.95.", "The resistivity times λ is 44.0 × 10⁻¹⁶ Ω m² in the ab plane and 13.8 along c, with a harmonic mean of 25.4."]}, "run_times": {"this_property": ["r²SCAN single point with band energies, 17 runs (18 atoms, 6×6×6 k-mesh): from 16 s (bands at 32 k-points) to 3.1 min (bands at 1,579 k-points) on 16 vCPUs (AMD EPYC), summing to 24 min.", "BoltzTraP2, band interpolation and Boltzmann transport, 6 runs (18 atoms, 8 bands): from 3 s (60 irreducible k-points) to 51 s (2,286 irreducible k-points) on 4 vCPUs (AMD EPYC), summing to 77 s.", "BoltzTraP2, band interpolation and Boltzmann transport (18 atoms, 8 bands, 6,318 irreducible k-points): 3.7 min on 32 vCPUs (AMD EPYC).", "Together these used 8.4 vCPU-hours."]}}